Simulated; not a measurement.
{"material": "P6₃/mmc Ti₃Al(0001) on P6₃/mmc C(0001)", "family": "joints between two conductors", "design": {"substrate": "C P6_3/mmc", "film": "Ti3Al", "fit": 1}, "method": "One abrupt interface between two stoichiometric slabs in vacuum, at 0 K, with the film strained to the substrate. Indices are on the axes of each space group's standard setting. Each crystal was relaxed beforehand in r²SCAN+rVV10 in VASP. The learned potential PET-MAD ranked its faces and endings, and with D3 chose the arrangement, and but for magnetic metals and some other magnets set the film's thinning and inner displacements and each slab's far face, which DFT holds as they are. r²SCAN+rVV10 in our DFT code (PAW, 480 eV, dipole correction) relaxed up to 6 Å on each side of the interface, and the same atoms of each slab alone, for up to three pairs of endings. The values are those of the pair with the highest work of separation less the cost of its two cuts, which is the potential's less what the bare slabs gain in DFT.", "check_against_measurements": {"summary": "The works were compared with published values for 30 pairs. The 6 pairs of solid elements, whose values rest on estimated surface energies, were 0.27 J/m² off (root mean square), but the 24 of a metal on a carbide, nitride or boride, mostly measured as liquid drops and then raised by 28% (the median by which the solid metals' calculated surface energies exceed their liquids' measured surface tensions), were 1.3 J/m² too high on average, and their differences hardly beat predicting none (1.15 against 1.26 J/m²). The work functions of 41 faces, nearly all of elements, were 0.31 eV off, and 0.11 eV too low on average. Works between other compounds, and the distance, are unchecked. About a fifth of the library was added after this comparison: most of its magnets, ordered alloys and semimetals, every crystal of over 24 atoms, and those with Pr, Nd or a noble gas.", "properties": {"work of separation": {"bar": "missed, with an error in a change of 1.18 J/m², against a bar of 0.45 and 1.44 for predicting no change", "least_change_taken_as_resolved": "1.45 J/m²"}, "contact potential": {"bar": "missed, with an error in a change of 0.41 eV, against a bar of 0.30 and 0.82 for predicting no change", "least_change_taken_as_resolved": "0.45 eV"}}}, "warnings": ["Nothing tests how far the two crystals would react in time, or whether this interface could be grown. Other faces, endings or oxygen contents can give very different values."], "caution": "Some of these results are doubtful; see the notes after them.", "substrate": {"formula": "C", "space_group": "P6_3/mmc", "lattice_lengths_A": [2.456, 2.456, 6.64], "face": "(0001)", "cells_in_the_ending": 1, "outer_planes_before_relaxing": "C₂, C₂ at 3.3 Å", "bare_work_function_eV": 4.31}, "film": {"formula": "Ti3Al", "space_group": "P6_3/mmc", "lattice_lengths_A": [5.74, 5.74, 4.624], "face": "(0001)", "cells_in_the_ending": 1, "outer_planes_before_relaxing": "Ti₃Al, Ti₃Al at 2.3 Å", "on_the_relaxed_bare_face": "each element's outermost atom lies at a depth of 0.0 Å for Al and 0.1 Å for Ti", "note": "The lattice lengths are the unstrained crystal's, and the bare levels the strained film's.", "bare_work_function_eV": 4.37}, "fit": "3 cells of Ti₃Al(0001) on 16 of C(0001), with [01-10] along [11-20], in 83.6 Å² and 188 atoms; the film is strained by −1.2% and −1.2% in the plane and +0.7% along its normal", "values": {"work_of_separation_J_per_m2": 1.59, "shortest_distance_across_A": 2.2, "contact_potential_eV": 0.07}, "standard_errors": {}, "definitions": {"work_of_separation_J_per_m2": "The energy to part the interface into two relaxed slabs, with the film still strained.", "shortest_distance_across_A": "The shortest distance between an atom of the substrate and one of the film.", "contact_potential_eV": "The film's work function less the substrate's, on the bare faces that join."}, "search": ["the learned potential PET-MAD, with D3's dispersion, relaxed 32 placings, and has a work of separation of 0.93 J/m² for this one", "C ends, before relaxing and in one cell of its face, in C₂, C₂ at 3.3 Å", "Ti₃Al ends, before relaxing and in one cell of its face, in Ti₃Al, Ti₃Al at 2.3 Å"], "other_endings": [], "bonding": "shortest distance across 2.20 Å (Ti–C, the film's atom first); contacts within 1.17 times their covalent radii and 0.7 Å of both atoms' shortest: Ti–C 50.3 per nm² at 2.20–2.58 Å", "structure": {"cell_A": [[9.824, 0.0, 0.0], [-4.912, 8.508, 0.0], [0.0, 0.0, 35.84]], "symbols": "C C C C C C C C C C C C C C C C C C C C C C C C C C C C C C C C C C C C C C C C C C C C C C C C C C C C C C C C C C C C C C C C C C C C C C C C C C C C C C C C C C C C C C C C C C C C C C C C C C C C C C C C C C C C C C C C C C C C C C C C C C C C C C C C Ti Ti Ti Al Ti Ti Ti Al Ti Ti Ti Al Ti Ti Ti Al Ti Ti Ti Al Ti Ti Ti Al Ti Ti Ti Al Ti Ti Ti Al Ti Ti Ti Al Ti Ti Ti Al Ti Ti Ti Al Ti Ti Ti Al Ti Ti Ti Al Ti Ti Ti Al Ti Ti Ti Al", "substrate_atoms": 128, "positions_from_the_learned_potential_A": [[4.89, 8.5, 7.01], [-0.02, 1.41, 7.01], [4.91, 8.51, 10.51], [1.22, 0.71, 10.51], [0.03, 0.01, 13.98], [0.03, 1.43, 13.98], [-4.85, 8.49, 17.34], [1.29, 0.68, 17.23], [8.58, 2.12, 7.01], [-1.25, 3.54, 7.01], [8.59, 2.12, 10.51], [-0.01, 2.83, 10.51], [-1.2, 2.14, 13.97], [-1.2, 3.56, 13.98], [-1.19, 2.11, 17.22], [0.03, 2.82, 17.35], [7.35, 4.25, 7.01], [-2.48, 5.67, 7.01], [7.36, 4.25, 10.51], [-1.23, 4.96, 10.51], [-2.43, 4.26, 13.97], [-2.43, 5.68, 13.98], [-2.41, 4.22, 17.22], [-1.19, 4.93, 17.34], [6.12, 6.38, 7.01], [-3.7, 7.79, 7.01], [6.13, 6.38, 10.51], [-2.46, 7.09, 10.51], [-3.66, 6.39, 13.98], [-3.65, 7.81, 13.98], [-3.63, 6.37, 17.34], [-2.41, 7.08, 17.23], [-2.48, 8.5, 7.01], [2.44, 1.41, 7.01], [-2.46, 8.51, 10.51], [3.68, 0.71, 10.51], [2.49, 0.01, 13.97], [2.49, 1.43, 13.98], [-2.41, 8.49, 17.15], [3.72, 0.68, 17.23], [1.21, 2.12, 7.01], [1.21, 3.54, 7.01], [1.22, 2.12, 10.51], [2.45, 2.83, 10.51], [1.26, 2.14, 13.98], [1.26, 3.56, 13.98], [1.28, 2.1, 17.35], [2.51, 2.82, 17.24], [-0.02, 4.25, 7.01], [-0.02, 5.67, 7.01], [-0.01, 4.25, 10.51], [1.22, 4.96, 10.51], [0.03, 4.26, 13.98], [0.03, 5.68, 13.98], [0.05, 4.24, 17.23], [1.27, 4.94, 17.3], [-1.25, 6.38, 7.01], [-1.25, 7.79, 7.01], [-1.23, 6.38, 10.51], [-0.01, 7.09, 10.51], [-1.2, 6.39, 13.98], [-1.2, 7.81, 13.98], [-1.19, 6.37, 17.35], [0.05, 7.07, 17.24], [-0.02, 8.5, 7.01], [4.89, 1.41, 7.01], [-0.01, 8.51, 10.51], [6.13, 0.71, 10.51], [4.94, 0.01, 13.98], [4.94, 1.43, 13.98], [0.04, 8.49, 17.35], [6.2, 0.7, 17.35], [3.66, 2.12, 7.01], [3.66, 3.54, 7.01], [3.68, 2.12, 10.51], [4.91, 2.83, 10.51], [3.71, 2.14, 13.98], [3.71, 3.56, 13.98], [3.73, 2.1, 17.34], [4.98, 2.81, 17.33], [2.44, 4.25, 7.01], [2.44, 5.67, 7.01], [2.45, 4.25, 10.51], [3.68, 4.96, 10.51], [2.48, 4.27, 13.98], [2.48, 5.68, 13.98], [2.5, 4.23, 17.31], [3.74, 4.94, 17.3], [1.21, 6.38, 7.01], [1.21, 7.79, 7.01], [1.22, 6.38, 10.51], [2.45, 7.09, 10.51], [1.26, 6.39, 13.98], [1.26, 7.81, 13.98], [1.27, 6.36, 17.3], [2.5, 7.08, 17.31], [2.44, 8.5, 7.01], [7.35, 1.41, 7.01], [2.45, 8.51, 10.51], [8.59, 0.71, 10.51], [7.4, 0.01, 13.98], [7.4, 1.43, 13.98], [2.51, 8.48, 17.24], [8.64, 0.7, 17.34], [6.12, 2.12, 7.01], [6.12, 3.54, 7.01], [6.13, 2.12, 10.51], [7.36, 2.83, 10.51], [6.17, 2.14, 13.97], [6.17, 3.56, 13.97], [6.2, 2.11, 17.22], [7.42, 2.82, 17.14], [4.89, 4.25, 7.01], [4.89, 5.67, 7.01], [4.91, 4.25, 10.51], [6.13, 4.96, 10.51], [4.94, 4.27, 13.98], [4.94, 5.68, 13.98], [4.96, 4.23, 17.23], [6.2, 4.93, 17.34], [3.66, 6.38, 7.01], [3.66, 7.79, 7.01], [3.68, 6.38, 10.51], [4.91, 7.09, 10.51], [3.71, 6.39, 13.98], [3.71, 7.81, 13.98], [3.74, 6.36, 17.31], [4.96, 7.07, 17.24], [-2.51, 5.65, 28.73], [5.0, 4.31, 28.73], [5.0, 6.99, 28.73], [7.41, 2.81, 28.83], [5.8, 2.81, 26.48], [-1.61, 4.22, 26.48], [8.22, 1.42, 26.48], [5.77, 5.65, 26.43], [-2.44, 5.66, 24.13], [4.97, 4.26, 24.13], [4.97, 7.04, 24.13], [7.41, 2.82, 24.13], [5.77, 2.79, 21.82], [-1.62, 4.24, 21.83], [8.24, 1.42, 21.83], [5.78, 5.65, 21.76], [-2.44, 5.65, 19.32], [4.95, 4.22, 19.45], [4.96, 7.09, 19.47], [7.41, 2.82, 19.75], [2.4, 8.49, 28.73], [0.08, 7.14, 28.73], [5.0, 1.32, 28.73], [2.49, 5.65, 28.83], [0.88, 5.65, 26.48], [3.3, 7.05, 26.48], [3.3, 4.25, 26.48], [0.86, 8.49, 26.43], [2.47, 8.49, 24.13], [0.06, 7.1, 24.13], [4.97, 1.37, 24.13], [2.49, 5.65, 24.13], [0.88, 5.65, 21.86], [3.31, 7.06, 21.86], [3.3, 4.25, 21.86], [0.85, 8.5, 21.76], [7.42, 0.0, 19.46], [0.02, 7.07, 19.47], [4.97, 1.37, 19.32], [2.5, 5.66, 19.8], [2.4, 2.81, 28.73], [0.08, 1.47, 28.73], [0.09, 4.15, 28.73], [-2.42, 8.48, 28.83], [-4.03, 8.49, 26.48], [3.3, 1.38, 26.48], [-1.61, 7.09, 26.48], [0.86, 2.82, 26.43], [2.47, 2.82, 24.13], [0.06, 1.42, 24.13], [0.05, 4.21, 24.13], [-2.42, 8.49, 24.13], [0.87, 0.0, 21.83], [3.33, 1.38, 21.83], [-1.62, 7.06, 21.83], [0.85, 2.81, 21.76], [2.51, 2.81, 19.47], [0.05, 1.42, 19.33], [0.03, 4.24, 19.46], [-2.41, 8.49, 19.76]], "relaxed_positions_A": [[4.89, 8.5, 7.01], [-0.02, 1.41, 7.01], [4.91, 8.51, 10.51], [1.22, 0.71, 10.51], [0.01, -0.01, 13.87], [0.01, 1.41, 13.86], [-4.9, 8.51, 17.2], [1.24, 0.71, 17.12], [8.58, 2.12, 7.01], [-1.25, 3.54, 7.01], [8.59, 2.12, 10.51], [-0.01, 2.83, 10.51], [-1.22, 2.12, 13.86], [-1.22, 3.54, 13.86], [-1.22, 2.13, 17.11], [0.0, 2.84, 17.18], [7.35, 4.25, 7.01], [-2.48, 5.67, 7.01], [7.36, 4.25, 10.51], [-1.23, 4.96, 10.51], [-2.44, 4.24, 13.86], [-2.44, 5.66, 13.86], [-2.45, 4.26, 17.1], [-1.22, 4.96, 17.18], [6.12, 6.38, 7.01], [-3.7, 7.79, 7.01], [6.13, 6.38, 10.51], [-2.46, 7.09, 10.51], [-3.67, 6.37, 13.87], [-3.67, 7.79, 13.87], [-3.67, 6.39, 17.18], [-2.44, 7.09, 17.11], [-2.48, 8.5, 7.01], [2.44, 1.41, 7.01], [-2.46, 8.51, 10.51], [3.68, 0.71, 10.51], [2.47, -0.01, 13.87], [2.47, 1.41, 13.87], [-2.44, 8.51, 17.11], [3.7, 0.71, 17.11], [1.21, 2.12, 7.01], [1.21, 3.54, 7.01], [1.22, 2.12, 10.51], [2.45, 2.83, 10.51], [1.24, 2.12, 13.87], [1.24, 3.54, 13.87], [1.24, 2.12, 17.19], [2.47, 2.83, 17.11], [-0.02, 4.25, 7.01], [-0.02, 5.67, 7.01], [-0.01, 4.25, 10.51], [1.22, 4.96, 10.51], [0.01, 4.24, 13.87], [0.01, 5.66, 13.87], [0.01, 4.25, 17.11], [1.22, 4.95, 17.25], [-1.25, 6.38, 7.01], [-1.25, 7.79, 7.01], [-1.23, 6.38, 10.51], [-0.01, 7.09, 10.51], [-1.21, 6.37, 13.87], [-1.22, 7.79, 13.87], [-1.22, 6.39, 17.19], [0.02, 7.09, 17.11], [-0.02, 8.5, 7.01], [4.89, 1.41, 7.01], [-0.01, 8.51, 10.51], [6.13, 0.71, 10.51], [4.93, -0.01, 13.87], [4.92, 1.41, 13.86], [0.01, 8.51, 17.18], [6.15, 0.72, 17.17], [3.66, 2.12, 7.01], [3.66, 3.54, 7.01], [3.68, 2.12, 10.51], [4.91, 2.83, 10.51], [3.7, 2.12, 13.87], [3.7, 3.54, 13.87], [3.69, 2.12, 17.19], [4.93, 2.84, 17.19], [2.44, 4.25, 7.01], [2.44, 5.67, 7.01], [2.45, 4.25, 10.51], [3.68, 4.96, 10.51], [2.47, 4.24, 13.88], [2.47, 5.66, 13.89], [2.46, 4.23, 17.26], [3.71, 4.95, 17.25], [1.21, 6.38, 7.01], [1.21, 7.79, 7.01], [1.22, 6.38, 10.51], [2.45, 7.09, 10.51], [1.24, 6.37, 13.88], [1.24, 7.79, 13.87], [1.23, 6.39, 17.25], [2.47, 7.11, 17.25], [2.44, 8.5, 7.01], [7.35, 1.41, 7.01], [2.45, 8.51, 10.51], [8.59, 0.71, 10.51], [7.38, -0.01, 13.87], [7.38, 1.41, 13.86], [2.46, 8.51, 17.11], [8.6, 0.72, 17.19], [6.12, 2.12, 7.01], [6.12, 3.54, 7.01], [6.13, 2.12, 10.51], [7.36, 2.83, 10.51], [6.15, 2.11, 13.86], [6.15, 3.53, 13.86], [6.15, 2.13, 17.11], [7.38, 2.84, 17.09], [4.89, 4.25, 7.01], [4.89, 5.67, 7.01], [4.91, 4.25, 10.51], [6.13, 4.96, 10.51], [4.93, 4.24, 13.87], [4.92, 5.66, 13.87], [4.92, 4.26, 17.11], [6.15, 4.96, 17.18], [3.66, 6.38, 7.01], [3.66, 7.79, 7.01], [3.68, 6.38, 10.51], [4.91, 7.09, 10.51], [3.7, 6.37, 13.88], [3.7, 7.79, 13.87], [3.71, 6.39, 17.25], [4.92, 7.09, 17.11], [-2.53, 5.67, 28.56], [4.97, 4.33, 28.56], [4.97, 7.01, 28.56], [7.38, 2.84, 28.67], [5.77, 2.84, 26.32], [-1.63, 4.24, 26.32], [8.19, 1.44, 26.32], [5.75, 5.67, 26.26], [-2.47, 5.68, 23.97], [4.95, 4.28, 23.97], [4.94, 7.07, 23.97], [7.38, 2.84, 23.97], [5.75, 2.8, 21.63], [-1.65, 4.27, 21.64], [8.23, 1.44, 21.64], [5.75, 5.67, 21.63], [-2.45, 5.67, 19.15], [4.88, 4.28, 19.32], [4.89, 7.07, 19.31], [7.38, 2.84, 19.53], [2.38, 8.51, 28.56], [0.06, 7.17, 28.56], [4.97, 1.34, 28.56], [2.47, 5.67, 28.67], [0.86, 5.67, 26.32], [3.28, 7.07, 26.32], [3.28, 4.28, 26.32], [0.84, 8.51, 26.26], [2.45, 8.52, 23.97], [0.04, 7.12, 23.97], [4.94, 1.4, 23.97], [2.47, 5.68, 23.97], [0.84, 5.67, 21.71], [3.28, 7.08, 21.71], [3.29, 4.26, 21.71], [0.83, 8.52, 21.63], [7.38, -0.04, 19.31], [0.06, 7.06, 19.32], [4.93, 1.41, 19.15], [2.47, 5.67, 19.65], [2.38, 2.84, 28.56], [0.06, 1.5, 28.56], [0.06, 4.17, 28.56], [-2.44, 8.51, 28.67], [-4.05, 8.51, 26.32], [3.28, 1.4, 26.32], [-1.63, 7.11, 26.32], [0.84, 2.84, 26.26], [2.45, 2.84, 23.97], [0.04, 1.45, 23.97], [0.03, 4.23, 23.97], [-2.44, 8.51, 23.97], [0.83, 0.04, 21.64], [3.32, 1.4, 21.64], [-1.65, 7.08, 21.63], [0.83, 2.83, 21.63], [2.48, 2.87, 19.32], [0.02, 1.42, 19.15], [0.04, 4.28, 19.31], [-2.44, 8.51, 19.53]], "largest_force_eV_per_A": 0.105}, "notes_on_the_results": {"warnings": ["C has few states at its Fermi level, which its faces, strain or doping can therefore move, and it's calculated without spin–orbit coupling."]}, "run_times": ["structure search with the learned potential PET-MAD and D3 (188 atoms): 811 s on 16 vCPUs (AMD EPYC).", "r²SCAN+rVV10 relaxation of a slab in our DFT code, 4 runs (60 to 188 atoms): 89 to 1,070 s each on 16 vCPUs (AMD EPYC).", "r²SCAN+rVV10 single point of a slab in our DFT code (188 atoms): 551 s on 60 vCPUs (Intel Xeon).", "r²SCAN+rVV10 single point of a slab in our DFT code, 2 runs (60 to 128 atoms): 191 to 193 s each on 16 vCPUs (AMD EPYC)."]}